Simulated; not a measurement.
{"formula": "TiP2S6", "space_group": "Fdd2", "property": "Raman spectrum", "method": {"name": "harmonic modes at Γ, from force constants, Born charges and Raman tensors by perturbation theory in r²SCAN, with Placzek's formula for a powder's areas at 532 nm and 300 K, off resonance", "program": "The DFT code, with our own scripts for the modes, their symmetries and their areas", "known_error": "In our tests on 40 insulators, half of 110 measured Raman lines were met within 1.4%, and nine in ten within 7%; the line of largest area was the one that is measured strongest in 8 of 10 crystals (whose spectra we took from memory), and no efficiency was set against a measured one."}, "notes": ["Strongest means of largest area. Widths aren't calculated, and a narrow line may stand taller.", "Only a few kinds of bond are examined in naming a mode's motion, so it may also stretch others.", "Polar modes are given at their transverse frequencies, with only the Raman area that is scattered within about 15 cm⁻¹ of those. Their longitudinal and oblique waves scatter at other frequencies, and are left out of the lines, the total and the shares.", "The remaining notes are on the crystal's structure and ground state.", "The gap in r²SCAN is typically 20 to 30% too narrow, by our tests."], "caution": "Some of these results are doubtful; see the notes after them.", "values": {"lines_allowed_by_symmetry": 51, "strongest_line_cm-1": 385, "strongest_line_percent_of_area": 20, "strongest_line_efficiency_1e-9_per_cm_per_sr": 1300, "total_efficiency_1e-9_per_cm_per_sr": 6500, "lines": [{"frequency_cm-1": 40, "symmetry": "B2", "area_percent_of_strongest": null, "kinetic_energy_and_motion": "S 73%, P 19%"}, {"frequency_cm-1": 54, "symmetry": "B1", "area_percent_of_strongest": 2, "kinetic_energy_and_motion": "S 69%, P 18%"}, {"frequency_cm-1": 81, "symmetry": "B1", "area_percent_of_strongest": 7, "kinetic_energy_and_motion": "S 94%"}, {"frequency_cm-1": 85, "symmetry": "B2", "area_percent_of_strongest": 29, "kinetic_energy_and_motion": "S 98%"}, {"frequency_cm-1": 94, "symmetry": "A1", "area_percent_of_strongest": 3, "kinetic_energy_and_motion": "S 92%"}, {"frequency_cm-1": 96, "symmetry": "B2", "area_percent_of_strongest": 2, "kinetic_energy_and_motion": "S 58%, Ti 27%"}, {"frequency_cm-1": 96, "symmetry": "A2", "area_percent_of_strongest": 9, "kinetic_energy_and_motion": "S 94%"}, {"frequency_cm-1": 110, "symmetry": "B1", "area_percent_of_strongest": "<1", "kinetic_energy_and_motion": "S 59%, Ti 26%"}, {"frequency_cm-1": 129, "symmetry": "A1", "area_percent_of_strongest": 29, "kinetic_energy_and_motion": "S 99%"}, {"frequency_cm-1": 131, "symmetry": "A2", "area_percent_of_strongest": 7, "kinetic_energy_and_motion": "S 93%"}, {"frequency_cm-1": 136, "symmetry": "B1", "area_percent_of_strongest": "<1", "kinetic_energy_and_motion": "S 72%, Ti 23%"}, {"frequency_cm-1": 137, "symmetry": "A2", "area_percent_of_strongest": 9, "kinetic_energy_and_motion": "S 76%, P 24%"}, {"frequency_cm-1": 147, "symmetry": "B2", "area_percent_of_strongest": 3, "kinetic_energy_and_motion": "S 74%, P 16%"}, {"frequency_cm-1": 156, "symmetry": "B2", "area_percent_of_strongest": 2, "kinetic_energy_and_motion": "S 74%, Ti 21%"}, {"frequency_cm-1": 166, "symmetry": "B1", "area_percent_of_strongest": 6, "kinetic_energy_and_motion": "S 71%, Ti 17%"}, {"frequency_cm-1": 177, "symmetry": "A1", "area_percent_of_strongest": 9, "kinetic_energy_and_motion": "S 83%"}, {"frequency_cm-1": 180, "symmetry": "A2", "area_percent_of_strongest": "<1", "kinetic_energy_and_motion": "S 58%, Ti 41%"}, {"frequency_cm-1": 184, "symmetry": "A2", "area_percent_of_strongest": 4, "kinetic_energy_and_motion": "S 79%, P 20%"}, {"frequency_cm-1": 185, "symmetry": "A1", "area_percent_of_strongest": 3, "kinetic_energy_and_motion": "S 70%, P 18%"}, {"frequency_cm-1": 194, "symmetry": "A2", "area_percent_of_strongest": 3, "kinetic_energy_and_motion": "S 82%, P 17%"}, {"frequency_cm-1": 213, "symmetry": "B1", "area_percent_of_strongest": 15, "kinetic_energy_and_motion": "S 70%, P 24%"}, {"frequency_cm-1": 216, "symmetry": "B2", "area_percent_of_strongest": 2, "kinetic_energy_and_motion": "S 49%, P 35%, Ti 15%"}, {"frequency_cm-1": 226, "symmetry": "A1", "area_percent_of_strongest": 12, "kinetic_energy_and_motion": "S 71%, P 16%"}, {"frequency_cm-1": 239, "symmetry": "B2", "area_percent_of_strongest": 2, "kinetic_energy_and_motion": "S 71%, Ti 16%"}, {"frequency_cm-1": 241, "symmetry": "A1", "area_percent_of_strongest": 14, "kinetic_energy_and_motion": "S 80%, Ti 17%"}, {"frequency_cm-1": 251, "symmetry": "B1", "area_percent_of_strongest": 2, "kinetic_energy_and_motion": "S 48%, P 33%, Ti 18%"}, {"frequency_cm-1": 270, "symmetry": "B1", "area_percent_of_strongest": 2, "kinetic_energy_and_motion": "S 74%"}, {"frequency_cm-1": 272, "symmetry": "A2", "area_percent_of_strongest": "<1", "kinetic_energy_and_motion": "S 90%"}, {"frequency_cm-1": 274, "symmetry": "B2", "area_percent_of_strongest": 31, "kinetic_energy_and_motion": "S 64%, P 30%"}, {"frequency_cm-1": 284, "symmetry": "B1", "area_percent_of_strongest": 14, "kinetic_energy_and_motion": "S 54%, Ti 36%"}, {"frequency_cm-1": 287, "symmetry": "A1", "area_percent_of_strongest": 41, "kinetic_energy_and_motion": "S 67%, Ti 30%"}, {"frequency_cm-1": 291, "symmetry": "A2", "area_percent_of_strongest": "<1", "kinetic_energy_and_motion": "S 95%"}, {"frequency_cm-1": 295, "symmetry": "B2", "area_percent_of_strongest": 5, "kinetic_energy_and_motion": "S 61%, Ti 37%"}, {"frequency_cm-1": 322, "symmetry": "A1", "area_percent_of_strongest": 22, "kinetic_energy_and_motion": "S 92%"}, {"frequency_cm-1": 326, "symmetry": "B1", "area_percent_of_strongest": 10, "kinetic_energy_and_motion": "S 67%, Ti 27%"}, {"frequency_cm-1": 335, "symmetry": "B2", "area_percent_of_strongest": 17, "kinetic_energy_and_motion": "S 60%, Ti 36%"}, {"frequency_cm-1": 348, "symmetry": "A2", "area_percent_of_strongest": 4, "kinetic_energy_and_motion": "S 49%, Ti 49%"}, {"frequency_cm-1": 385, "symmetry": "A1", "area_percent_of_strongest": 100, "kinetic_energy_and_motion": "S 77%, P 23%"}, {"frequency_cm-1": 387, "symmetry": "A2", "area_percent_of_strongest": 3, "kinetic_energy_and_motion": "S 80%, P 20%"}, {"frequency_cm-1": 451, "symmetry": "B1", "area_percent_of_strongest": 5, "kinetic_energy_and_motion": "S 78%, P 22%; stretches P–S"}, {"frequency_cm-1": 454, "symmetry": "B2", "area_percent_of_strongest": 3, "kinetic_energy_and_motion": "S 73%, P 24%; stretches P–S"}, {"frequency_cm-1": 539, "symmetry": "A1", "area_percent_of_strongest": 11, "kinetic_energy_and_motion": "P 69%, S 31%; stretches P–S"}, {"frequency_cm-1": 552, "symmetry": "A2", "area_percent_of_strongest": 12, "kinetic_energy_and_motion": "P 71%, S 29%; stretches P–S"}, {"frequency_cm-1": 570, "symmetry": "B2", "area_percent_of_strongest": 2, "kinetic_energy_and_motion": "P 59%, S 40%; stretches P–S"}, {"frequency_cm-1": 575, "symmetry": "B1", "area_percent_of_strongest": "<1", "kinetic_energy_and_motion": "P 58%, S 39%; stretches P–S"}, {"frequency_cm-1": 587, "symmetry": "A1", "area_percent_of_strongest": 5, "kinetic_energy_and_motion": "P 64%, S 34%; stretches P–S"}, {"frequency_cm-1": 597, "symmetry": "A1", "area_percent_of_strongest": 5, "kinetic_energy_and_motion": "P 60%, S 40%; stretches P–S"}, {"frequency_cm-1": 597, "symmetry": "A2", "area_percent_of_strongest": "<1", "kinetic_energy_and_motion": "P 61%, S 38%; stretches P–S"}, {"frequency_cm-1": 605, "symmetry": "B2", "area_percent_of_strongest": "<1", "kinetic_energy_and_motion": "P 56%, S 41%; stretches P–S"}, {"frequency_cm-1": 605, "symmetry": "B1", "area_percent_of_strongest": 1, "kinetic_energy_and_motion": "P 55%, S 41%; stretches P–S"}, {"frequency_cm-1": 619, "symmetry": "A2", "area_percent_of_strongest": 15, "kinetic_energy_and_motion": "P 62%, S 38%; stretches P–S"}], "optical_modes_by_where_symmetry_allows_them": {"Raman": "13A2", "Raman and infrared": "12A1 + 13B1 + 13B2"}, "mean_electronic_permittivity": 5.53}, "structure": {"cell": {"a": 7.944, "b": 11.28, "c": 21.172}, "sites": [["Ti", "8a", 0, 0, 0], ["P", "16b", 0.1086, 0.0626, 0.1634], ["S", "16b", 0.0188, 0.2292, 0.1738], ["S", "16b", 0.0308, 0.2723, 0.3293], ["S", "16b", 0.016, 0.2157, 0.9864]], "relaxed_in": "r²SCAN", "starting_structure": "a measured one from the Crystallography Open Database"}, "ground_state": {"method": "r²SCAN", "program": "dft", "energy_above_hull_meV_per_atom": 0, "magnetic_order": "none"}, "notes_on_the_results": {"notes": ["Its lines under 50 cm⁻¹ aren't counted among the strongest, in the shares or in the efficiencies. They lie close to the laser's own line, and their areas go nearly as the inverse square of an unsure frequency. As calculated, and in percent of the strongest line above 50 cm⁻¹, the area is under 1 at 40 cm⁻¹.", "In the vibration at 385 cm⁻¹, with the largest move of an atom taken as 0.1 Å, the first-order changes of length include +0.05 to +0.09 Å for P–S (2.01 to 2.04 Å long, and changing most at 2.04), +0.18 Å for P–P (2.23 Å long) and −0.05 to +0.04 Å for Ti–S (2.43 to 2.46 Å long, and changing most at 2.43).", "For the three strongest lines above 50 cm⁻¹, the sites with at least 15% of the kinetic energy are: S1 (28%), S3 (25%), S2 (24%) and P (23%) in the A1 line at 385 cm⁻¹; S1 (63%) and Ti (30%) in the A1 line at 287 cm⁻¹; P (30%), S1 (30%) and S3 (27%) in the B2 line at 274 cm⁻¹. An element's sites are numbered in the structure's order.", "With a least direct gap of only 1.67 eV in r²SCAN, the Raman strengths are rough, and in our test a gap of 1.2 eV gave ZnO the wrong strongest line. They grow fast as a gap narrows, so any error in the gap shows in them, and a laser of 2.33 eV that is near the real gap, or above it, gives other strengths, by resonance.", "In its harmonic spectrum, by frozen waves, a mode at Γ or on the zone's boundary is too soft, beside the calculation's noise, to be sure of its frequency or that it's real.", "The remaining notes are on the crystal's structure and ground state.", "Its volume ends 9% larger and its cell's a ends 7% longer than in the measured structure from which it began, which is beyond the usual error."]}, "run_times": {"this_property": ["r²SCAN DFPT Γ-point phonons, permittivity and Born charges with their ground state (18 atoms, 32 k-points, further k-points of its own for the field's response): 57 s on 16 vCPUs (AMD EPYC).", "r²SCAN DFPT Raman tensors and χ⁽²⁾ with their ground state (18 atoms, 24 k-points, further k-points of its own for the field's response): 2.9 min on 16 vCPUs (AMD EPYC).", "Together these used 62 vCPU-minutes."]}}